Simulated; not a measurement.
{"formula": "NiI2", "space_group": "R-3m", "property": "relaxed structure and ground state", "method": {"name": "r²SCAN+D4", "program": "dft", "in_general": "The crystal is relaxed with density functional theory in a plane-wave PAW code, using r²SCAN+D4, with spin. That is r²SCAN, a meta-GGA functional, with the D4 correction for dispersion forces. DFT starts from a learned potential's guess (PET-MAD or PET-OMat) where that lies near the starting structure, and from the starting structure too where the guess goes far. A few collinear magnetic orders are tried wherever a moment survives, and the relaxation keeps the starting symmetry unless such an order lowers it. All this is at 0 K, for perfectly ordered crystals, without zero-point energy, spin–orbit coupling or a Hubbard U. D4 adds an attraction between pairs of atoms, whose strength goes by their elements, their numbers of neighbours and their estimated charges, and a term for triples. For many elements the pairs' strength can change abruptly with the number of neighbours, which put steps of up to 40 meV per atom in the energies of their measured crystals as we scaled the cells. Such steps turned up with Be, Na, Mg, K, Ca, Cr, Mn, Fe, Co, Ni, Rb, Sr, Tc, Ru, Pd, In, Sn, Cs, Ba, Eu, Re, Os, Tl and Pb, though seldom with some of them. Smaller ones, of up to about 7 meV per atom, also turned up with some of the other elements, most often Mo and W.", "caveats": ["Spin–orbit coupling, which is left out, may narrow this gap. In our tests on 207 iodides, pooled over methods from PBE and r²SCAN to hybrids and G₀W₀, it took 0.2 eV off the gap in the median, and up to 0.5."]}, "notes": ["The dispersion term of r²SCAN+D4 can change abruptly with an atom's number of neighbours. As we scaled measured crystals' cells, this put steps of up to 12 meV per atom in the energies of some with Ni. We didn't check this crystal or its elements' references for such a step. One could make its cell and energy wrong."], "caution": "Some of these results are doubtful; see the notes after them.", "values": {"volume_Å3_per_atom": 29.76, "density_g_per_cm3": 5.81, "formation_energy_eV_per_atom": -0.338, "band_gap_eV": 1.15, "least_direct_gap_eV": 1.37, "magnetic_order": "antiferromagnetic", "net_spin_moment_μB_per_formula_unit": 0.0, "largest_atomic_spin_moment_μB": 1.41}, "structure": {"cell": {"a": 3.939, "c": 19.931}, "sites": [["Ni", "3a", 0, 0, 0], ["I", "6c", 0, 0, 0.2565]], "relaxed_in": "r²SCAN+D4", "starting_structure": "a calculated one from the Materials Project", "before_relaxation": {"space_group": "R-3m", "cell": {"a": 3.955, "c": 21.024}, "sites": [["Ni", "3a", 0, 0, 0], ["I", "6c", 0, 0, 0.2605]]}}, "notes_on_the_results": {"notes": ["Relaxed NiI₂: space group R-3m, 3 atoms in the primitive cell, 29.76 Å³ per atom, 5.81 g/cm³", "Neighbours: Ni has 6 I at 2.74 Å [NiI₆ octahedron]. I has 3 Ni at 2.74 Å. The shortest Ni–Ni distance is 3.94 Å.", "The strongest bonds, judged by their lengths, form layers, and the shortest contact between those is I–I at 4.24 Å.", "Formation energy: −0.338 eV per atom, from ferromagnetic fcc Ni (space group Fm-3m) and solid I₂ (space group Cmce).", "Magnetism: antiferromagnetic, with no net moment. Spins are parallel out to 6.82 Å, and opposed in all of the Ni–Ni pairs at 7.02 Å and in none at 7.88 Å. The spins form alternating (001) layers, 6.6 Å apart. The moments within atomic spheres, whose radii are about 0.4 of each atom's shortest bond and so grow with it, are Ni ±1.41, I ±0.18 μB.", "This is the lowest state found from seven collinear starts. On the structure relaxed from parallel spins, rougher runs with fewer k-points give the states these energies in meV per Ni, by the share of Ni–Ni pairs that are opposed: this order (none at 3.94 Å, none at 6.83 Å and all at 7.09 Å), −8.0; parallel, 0; 2/3 at 3.94 Å, 1/3 at 6.83 Å and 1/3 at 7.09 Å, +6.7; 2/3 at 3.94 Å, 1/3 at 6.83 Å and 2/3 at 7.09 Å, +10.4. With each relaxed and with the full k-points, this state lies 9.0 meV per Ni below parallel spins. The list leaves out further states, from +21 up.", "By our own fit to the orders' energies, the couplings compete. So a non-collinear order, which this search leaves out, may be lower.", "Band gap (r²SCAN+D4): 1.15 eV, indirect. The least direct gap is 1.37 eV. That is in the zone of the magnetic cell, which is twice as large as the crystal's primitive cell and folds its bands. Spin–orbit coupling, which is left out, may narrow this gap. In our tests on 207 iodides, pooled over methods from PBE and r²SCAN to hybrids and G₀W₀, it took 0.2 eV off the gap in the median, and up to 0.5."], "on_the_method": {"caveats": ["By our own fit to the orders' energies, the couplings compete. So a non-collinear order, which this search leaves out, may be lower."]}}, "run_times": {"this_calculation": ["r²SCAN+D4 single point, 10 runs: from 1 s (3 atoms, 64 k-points, light settings) to 40 s (12 atoms, 32 k-points, spin-polarised, light settings) on 4 vCPUs (AMD EPYC), summing to 1.9 min.", "r²SCAN+D4 relaxation, 4 runs (3 atoms, spin-polarised): from 17 s (108 k-points, 5 steps) to 1.7 min (500 k-points, 5 steps) on 4 vCPUs (AMD EPYC), summing to 3.4 min.", "r²SCAN+D4 relaxation (6 atoms, 256 k-points, spin-polarised, 9 steps): 77 s on 16 vCPUs (AMD EPYC).", "r²SCAN+D4 single point with band energies, 3 runs (6 atoms, 256 k-points, spin-polarised): from 16 s (bands at 15 k-points) to 21 s (bands at 49 k-points) on 4 vCPUs (AMD EPYC), summing to 54 s.", "Together these used 45 vCPU-minutes."]}}